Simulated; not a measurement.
{"formula": "Sn2P2Se6", "space_group": "P2_1/c", "property": "Bader charges", "method": {"name": "r²SCAN+rVV10, with Bader's analysis of the density", "program": "our DFT code", "known_error": "In our tests on over 100 crystals, our DFT code's and VASP's mean charges of an element differed by 0.01 e in the median, and by about 0.3 e at most, in perchlorates, where our DFT code's match a calculation with all the electrons."}, "notes": ["A Bader charge is not an oxidation state: in a salt it's usually smaller, and in an alloy it also counts how the atoms share the space.", "Our own script averages the atoms' charges, and gives any maximum of the density on a bond between two like atoms of a non-metal or metalloid to those atoms.", "The values leave out spin–orbit coupling.", "The remaining notes are on the crystal's structure and ground state.", "The gap in r²SCAN+rVV10 is typically 20 to 30% too narrow, by our tests."], "values": {"mean_charges_e": {"Sn": 1.0, "P": 0.41, "Se": -0.47}, "mean_basin_volumes_Å3": {"Sn": 24.2, "P": 14.7, "Se": 30.1}}, "structure": {"cell": {"a": 6.852, "b": 7.673, "c": 11.909, "beta": 124.36}, "sites": [["Sn", "4e", 0.2482, 0.128, 0.2891], ["P", "4e", 0.1224, 0.6062, 0.0673], ["Se", "4e", 0.1048, 0.1881, 0.9412], ["Se", "4e", 0.2912, 0.6985, 0.9646], ["Se", "4e", 0.3783, 0.0065, 0.7669]], "relaxed_in": "r²SCAN+rVV10", "starting_structure": "a measured one from the Crystallography Open Database"}, "ground_state": {"method": "r²SCAN+rVV10", "program": "our DFT code", "energy_above_hull_meV_per_atom": 12, "magnetic_order": "none"}, "run_times": {"this_property": ["Our DFT code, r²SCAN+rVV10 single point with Bader charges (20 atoms, 72 k-points): 21 s on 16 vCPUs (AMD EPYC)."]}}